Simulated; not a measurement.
{"subject": "GaN with S on 2.78% of the N sites (1.2×10²¹ cm⁻³)", "series": ["Dopants on 2.78% of the N sites of GaN (1.2×10²¹ cm⁻³)", "S on N in GaN"], "host": {"name": "GaN", "space_group": "P6_3mc", "conventional_vectors_ang": {"a": [1.592, 2.757, 0.0], "b": [1.592, -2.757, 0.0], "c": [0.0, 0.0, -5.184]}, "about": "Its lattice was relaxed beforehand in our DFT code, with r²SCAN.", "conduction_edge_at": "Γ", "valence_edge_at": "Γ"}, "cell": {"about": "One neutral dopant in a periodic cell with the undoped lattice, so the dopants form an ordered array, all of them substitutional, with no pairs, clusters or compensating defects. It doesn't show whether so much can be dissolved, or how much of it would be active in a real sample. In particular, one neutral dopant can't form a negative DX centre by taking another's electron.", "formula": "Ga36N35S", "nearest_dopants_apart_ang": 9.6, "vectors_ang": [[4.776, -8.272, 0.0], [-4.776, -8.272, 0.0], [0.0, 0.0, -10.369]]}, "structure": {"method": "r²SCAN in VASP 6.6.1 (our patched build), on a k-mesh of 3×3×3, through Γ, with our own optimiser. PBEsol first relaxed 6 starts with no symmetry in a cell of 72 atoms: the dopant on its site, with its neighbours moved out or in, with a bond broken in either of two ways, and shaken. r²SCAN then relaxed the lowest few there, each with the symmetry that it nearly had, and the best once more with no symmetry and a bond stretched. A form with less symmetry is taken only if it's lower by about 0.03 eV. In r²SCAN, a dopant whose valence differs from the replaced atom's began with a moment, and unless one is given lost it, or was lower without it. A hybrid's own relaxation, which wasn't run, might trap a carrier that this leaves free.", "site": "N site, beside 4 Ga", "point_group": "3m", "keeps_the_site's_symmetry": true, "dopant's_move_ang": 0.03, "bonds_ang": ["Ga 2.239", "Ga 2.239", "Ga 2.239", "Ga 2.264"], "the_replaced_atom's_bonds_ang": ["Ga 1.946", "Ga 1.946", "Ga 1.946", "Ga 1.954"], "atoms_near_the_dopant_ang": ["S 0.000 0.000 0.000", "Ga 0.000 2.101 0.775", "Ga -1.820 -1.051 0.775", "Ga 1.820 -1.051 0.775", "Ga 0.000 0.000 -2.264", "N -1.602 -2.787 0.021", "N 1.613 2.781 0.021", "N 1.602 -2.787 0.021", "N 3.215 0.006 0.021", "N -1.613 2.781 0.021", "N -3.214 0.006 0.021", "N 0.000 1.874 -2.619", "N -1.623 -0.937 -2.619", "N 1.623 -0.937 -2.619", "Ga 0.000 0.000 3.252", "N 0.000 1.865 2.673", "N -1.615 -0.933 2.673", "N 1.615 -0.933 2.673", "Ga -1.595 -2.760 -1.937", "Ga 1.593 2.761 -1.937", "Ga 1.595 -2.760 -1.937", "Ga 3.188 -0.001 -1.937", "Ga -1.593 2.761 -1.937", "Ga -3.188 -0.001 -1.937", "Ga 0.000 -3.683 0.677", "Ga 3.190 1.842 0.677", "Ga -3.190 1.842 0.677"]}, "lattice_strain": {"method": "r²SCAN in VASP 6.6.1 (our patched build): the doped cell's stress, less the undoped cell's and corrected for the plane waves' cutoff and the forces left on its atoms, over the host's stiffness. This is the strain that would free the cell, to first order, averaged over the dopant's orientations. It includes the free carriers' own effect. The bands below are at the undoped lattice, and the gap's further change is the undoped host's under this strain, in r²SCAN.", "known_error": "Against measured lattices, for 17 dopants in Si, Ge, diamond, GaAs, GaSb and two oxides, the median error in the strain over the dopants' density was 0.25 Å³, or 9%, with every sign right, which passed our check. In those oxides, Nb's in SrTiO₃ was 1% too large, and Sn's in In₂O₃ 37% too small. It has no layered host.", "mean_linear_strain_percent": 0.714, "by_axis_percent": {"across c": 0.659, "along c": 0.822}, "linear_strain_over_the_dopants'_density_ang3": 5.85, "gap's_further_change_eV": -0.154}, "bands": {"method": "Each method is a self-consistent run in VASP 6.6.1 (our patched build) on the structure above, with a Gaussian smearing of 0.08 eV and no spin–orbit coupling. Our own script unfolds its orbitals by projecting them on the host's Bloch states. A doped cell's band edge is where most of the weight of the host's edge state has gone, so the dopant's own states may lie in the gap beyond it. Where the dopant splits degenerate states, an edge or valley is the mean of those that fold onto one k-point of the cell. Changes are from the same cell with no dopant, and an edge's own shift is against the mean potential at the cores of the host's atoms beyond the dopant's neighbours. A share on an atom is that of the weight within all the atoms' spheres. Carriers count as free where over half of their orbital (or 35%, if that gives a whole number of them) lies on the host's few states nearest the edge, or nearly all on its nearest dozen, and the edge itself holds some. Two filled orbitals that share one such state evenly count as one. The plane waves reach 430 eV, with the PAW files Ga_d_GW, N_GW and S_GW. The undoped host's Fermi surface for that many carriers comes from fine k-meshes of its primitive cell, in the same method, at 0 K, and gives the rigid bands' values. The unfolded band's shift and slope at one pair of k-points then give the values with the dopant, and those with the same carriers in a uniform background in its place. Those points lie away from the array's Bragg planes, on HSE06's surface for the nearest of 0.5, 1, 2 or 3 carriers in the cell. An ordered array also slows an orbital just by mixing in the host's states that it folds nearby, as a random alloy wouldn't. So the slope is divided by that which the same mixture of up to 14 of the nearest would have in the rigid bands. The Fermi level and the edges keep the array's repulsion between those states, except among nearly level ones, whose mean is taken. The optical mass is ne²/ε₀ωp², with ωp unscreened, so a measured plasma edge lies lower by about √ε∞. It has no enhancement by phonons. None of these functionals has the carriers' dynamical screening, which narrows a real doped crystal's gap, and only the hybrid has part of their exchange. The absorption edge is the lowest vertical transition that the carriers don't block, whether or not it's allowed, with no excitons or band tails. The band that holds no carriers is taken to shift as its edge does. The array folds host states near the conduction edge onto each other, and the dopant's self-consistent potential mixes them. The scattering potential is the root-mean-square matrix element between those that first become nearly level, about 1.21 eV from the edge and 0.61 Å⁻¹ apart, times the cell's volume. Where a second band is nearly level at the same wavevector, the mean includes the element with it too, which may be zero by symmetry. In the Born approximation the rate of scattering between them goes as its square. It isn't a mobility, and says nothing of scattering between other states. It's left out where the dopant mixes them strongly with further levels.", "known_error": "The masses missed our check against measured plasma energies: for 10 pairs of host and dopant, HSE06's median error was 32%, and the meta-GGAs' 19 to 34%. In HSE06, Mo in In₂O₃ got no mass, and counts as a miss. P in Ge was within 1%, Sn in In₂O₃ about 10% too light, C in GaAs 45% too heavy, and Nb in SrTiO₃ 65% too light. Two labs' masses for Al in ZnO themselves differ by a factor of 1.8. The rise of the absorption edge, or of the Fermi level over the valence edge, missed our check: for 10 donors in oxides and GaN, HSE06's was always above the measured one, by a median of 0.24 eV, or 82%, and the meta-GGAs' by 0.23 to 0.29 eV. It had the right order in 39 of the 41 pairs of one lab's samples that differ by over 0.05 eV. The gap's narrowing by carriers missed our check: for Si in β-Ga₂O₃ and Zn in GaAs, HSE06 gave only about 12% of that inferred from measurements, and the meta-GGAs about 5%. In our tests on F in ZnO and Al in Si, a cutoff of 620 eV with finer grids moved the meta-GGAs' change of gap, Fermi level and mass by at most 1%. For Al in 54 atoms of Si, a finer k-mesh moved HSE06's by 3%, 1% and under 1%. The array's shape matters. For 147 dopants in two shapes of cell, scaled to one concentration, r²SCAN's change of gap differed by a median of 0.012 eV (28% of it), and for one in ten by over 0.04 eV, or more than its own size. Between two shapes of cell, for 120 donors and acceptors in r²SCAN, the dopant's effect on the Fermi level differed by a median of 0.006 eV (2% of its depth), and for one in ten by over 0.04 eV (9%). Its effect on the mass differed by under 4% of the mass for nine in ten.", "HSE06, a screened hybrid": {"k_mesh": "2×2×2, shifted off Γ", "spin": "It was run without spin.", "outcome": "Each dopant gives 1 free electron to the host's conduction band, or 1.2×10²¹ cm⁻³.", "undoped_gap_eV": 3.199, "gap_change_eV": -0.083, "conduction_edge": {"shift_eV": -0.125, "weight_kept_percent": 98, "on_the_dopant_percent": 0.9}, "valence_edge": {"shift_eV": -0.042, "weight_kept_percent": 98, "on_the_dopant_percent": 1.7}, "free_electrons": {"with_the_dopant": {"fermi_level_above_the_conduction_edge_eV": 1.342, "fermi_level_above_the_valence_edge_eV": 4.457, "absorption_edge's_rise_eV": 1.454, "optical_mass_in_electron_masses": 0.441, "unscreened_plasma_energy_eV": 1.95}, "undoped_in_a_uniform_background": {"gap_change_eV": -0.132, "fermi_level_above_the_conduction_edge_eV": 1.37, "absorption_edge's_rise_eV": 1.433, "optical_mass_in_electron_masses": 0.436, "unscreened_plasma_energy_eV": 1.97}, "undoped_with_rigid_bands": {"fermi_level_above_the_conduction_edge_eV": 1.329, "absorption_edge's_rise_eV": 1.524, "optical_mass_in_electron_masses": 0.446, "optical_mass_by_axis": {"across c": 0.464, "along c": 0.412}, "unscreened_plasma_energy_eV": 1.94, "states_at_the_fermi_level_per_eV_cm3": 2e+21}}, "band_at_the_fermi_surface": {"slope_over_the_undoped_band's": 1.01, "with_only_the_seven_nearest_put_down_to_the_array": 1.01, "with_the_array's_own_slowing": 0.99, "weight_kept_percent": 95, "on_the_dopant_percent": 0.8, "mostly_in_its_shell": "s", "on_the_replaced_atom_when_undoped_percent": 1.8}, "scattering_potential_for_electrons_eV_ang3": 46.0}, "r²SCAN, a meta-GGA": {"k_mesh": "4×4×4, shifted off Γ", "spin": "It was run without spin.", "outcome": "Each dopant gives 1 free electron to the host's conduction band, or 1.2×10²¹ cm⁻³.", "undoped_gap_eV": 2.327, "gap_change_eV": 0.025, "conduction_edge": {"shift_eV": -0.015, "weight_kept_percent": 98, "on_the_dopant_percent": 0.9}, "valence_edge": {"shift_eV": -0.04, "weight_kept_percent": 98, "on_the_dopant_percent": 1.5}, "free_electrons": {"with_the_dopant": {"fermi_level_above_the_conduction_edge_eV": 1.316, "fermi_level_above_the_valence_edge_eV": 3.668, "absorption_edge's_rise_eV": 1.527, "optical_mass_in_electron_masses": 0.467, "unscreened_plasma_energy_eV": 1.9}, "undoped_in_a_uniform_background": {"gap_change_eV": -0.023, "fermi_level_above_the_conduction_edge_eV": 1.343, "absorption_edge's_rise_eV": 1.506, "optical_mass_in_electron_masses": 0.462, "unscreened_plasma_energy_eV": 1.91}, "undoped_with_rigid_bands": {"fermi_level_above_the_conduction_edge_eV": 1.338, "absorption_edge's_rise_eV": 1.524, "optical_mass_in_electron_masses": 0.462, "optical_mass_by_axis": {"across c": 0.482, "along c": 0.428}, "unscreened_plasma_energy_eV": 1.91, "states_at_the_fermi_level_per_eV_cm3": 2e+21}, "rigid_bands'_change_with_spin_orbit_coupling": {"fermi_level's_depth_eV": 0.0, "optical_mass_percent": 0}}, "band_at_the_fermi_surface": {"slope_over_the_undoped_band's": 0.99, "with_only_the_seven_nearest_put_down_to_the_array": 0.99, "with_the_array's_own_slowing": 0.97, "weight_kept_percent": 96, "on_the_dopant_percent": 0.8, "mostly_in_its_shell": "p", "on_the_replaced_atom_when_undoped_percent": 1.8}, "scattering_potential_for_electrons_eV_ang3": 36.0}, "TASK, a meta-GGA made for band gaps": {"k_mesh": "4×4×4, shifted off Γ", "spin": "It was run without spin.", "outcome": "Each dopant gives 1 free electron to the host's conduction band, or 1.2×10²¹ cm⁻³.", "undoped_gap_eV": 2.987, "gap_change_eV": 0.0, "conduction_edge": {"shift_eV": -0.043, "weight_kept_percent": 97, "on_the_dopant_percent": 0.8}, "valence_edge": {"shift_eV": -0.044, "weight_kept_percent": 98, "on_the_dopant_percent": 1.4}, "free_electrons": {"with_the_dopant": {"fermi_level_above_the_conduction_edge_eV": 1.304, "fermi_level_above_the_valence_edge_eV": 4.291, "absorption_edge's_rise_eV": 1.494, "optical_mass_in_electron_masses": 0.449, "unscreened_plasma_energy_eV": 1.94}, "undoped_in_a_uniform_background": {"gap_change_eV": -0.045, "fermi_level_above_the_conduction_edge_eV": 1.334, "absorption_edge's_rise_eV": 1.478, "optical_mass_in_electron_masses": 0.443, "unscreened_plasma_energy_eV": 1.95}, "undoped_with_rigid_bands": {"fermi_level_above_the_conduction_edge_eV": 1.325, "absorption_edge's_rise_eV": 1.514, "optical_mass_in_electron_masses": 0.444, "optical_mass_by_axis": {"across c": 0.465, "along c": 0.409}, "unscreened_plasma_energy_eV": 1.95, "states_at_the_fermi_level_per_eV_cm3": 2e+21}}, "band_at_the_fermi_surface": {"slope_over_the_undoped_band's": 0.99, "with_only_the_seven_nearest_put_down_to_the_array": 0.98, "with_the_array's_own_slowing": 0.97, "weight_kept_percent": 95, "on_the_dopant_percent": 0.7, "mostly_in_its_shell": "s", "on_the_replaced_atom_when_undoped_percent": 1.8}, "scattering_potential_for_electrons_eV_ang3": 47.0}, "LAK, a meta-GGA made for gaps and bonding": {"k_mesh": "4×4×4, shifted off Γ", "spin": "It was run without spin.", "outcome": "Each dopant gives 1 free electron to the host's conduction band, or 1.2×10²¹ cm⁻³.", "undoped_gap_eV": 2.704, "gap_change_eV": 0.026, "conduction_edge": {"shift_eV": -0.016, "weight_kept_percent": 98, "on_the_dopant_percent": 0.9}, "valence_edge": {"shift_eV": -0.042, "weight_kept_percent": 98, "on_the_dopant_percent": 1.3}, "free_electrons": {"with_the_dopant": {"fermi_level_above_the_conduction_edge_eV": 1.277, "fermi_level_above_the_valence_edge_eV": 4.007, "absorption_edge's_rise_eV": 1.487, "optical_mass_in_electron_masses": 0.465, "unscreened_plasma_energy_eV": 1.9}, "undoped_in_a_uniform_background": {"gap_change_eV": -0.022, "fermi_level_above_the_conduction_edge_eV": 1.304, "absorption_edge's_rise_eV": 1.466, "optical_mass_in_electron_masses": 0.459, "unscreened_plasma_energy_eV": 1.91}, "undoped_with_rigid_bands": {"fermi_level_above_the_conduction_edge_eV": 1.299, "absorption_edge's_rise_eV": 1.483, "optical_mass_in_electron_masses": 0.46, "optical_mass_by_axis": {"across c": 0.478, "along c": 0.427}, "unscreened_plasma_energy_eV": 1.91, "states_at_the_fermi_level_per_eV_cm3": 2e+21}}, "band_at_the_fermi_surface": {"slope_over_the_undoped_band's": 0.99, "with_only_the_seven_nearest_put_down_to_the_array": 0.98, "with_the_array's_own_slowing": 0.97, "weight_kept_percent": 96, "on_the_dopant_percent": 0.8, "mostly_in_its_shell": "s", "on_the_replaced_atom_when_undoped_percent": 1.7}, "scattering_potential_for_electrons_eV_ang3": 39.0}, "agreement": "The methods agree on the number of free carriers. At the undoped lattice the gap narrows in HSE06, and widens in r²SCAN and LAK, and changes by no more than 0.01 eV in TASK. Against the rigid bands', the optical mass changes by no more than 8% in HSE06, r²SCAN, TASK and LAK."}, "run_times": ["PBEsol relaxation of a doped cell in VASP, 6 runs (72 atoms): 178 to 315 s each on 8 vCPUs (AMD EPYC, Intel Xeon).", "r²SCAN relaxation of a doped cell in VASP, 3 runs (72 atoms): 967 to 3,251 s each on 32 vCPUs (AMD EPYC).", "r²SCAN bands of the doped cell in VASP (72 atoms): 464 s on 32 vCPUs (AMD EPYC).", "r²SCAN stress of the doped cell in VASP (72 atoms): 1,358 s on 16 vCPUs (AMD EPYC).", "r²SCAN stress of the undoped cell in VASP (72 atoms): 1,256 s on 16 vCPUs (AMD EPYC).", "r²SCAN bands of the undoped cell in VASP (72 atoms): 495 s on 32 vCPUs (AMD EPYC).", "r²SCAN bands of the undoped cell with carriers in a uniform background in VASP (72 atoms): 407 s on 32 vCPUs (Intel Xeon).", "TASK bands of the doped cell in VASP (72 atoms): 991 s on 32 vCPUs (AMD EPYC).", "TASK bands of the undoped cell in VASP (72 atoms): 586 s on 32 vCPUs (AMD EPYC).", "TASK bands of the undoped cell with carriers in a uniform background in VASP (72 atoms): 697 s on 32 vCPUs (AMD EPYC).", "LAK bands of the doped cell in VASP (72 atoms): 673 s on 32 vCPUs (AMD EPYC).", "LAK bands of the undoped cell in VASP (72 atoms): 437 s on 32 vCPUs (AMD EPYC).", "LAK bands of the undoped cell with carriers in a uniform background in VASP (72 atoms): 468 s on 32 vCPUs (AMD EPYC).", "HSE06 bands of the doped cell in VASP (72 atoms): 4,280 s on 32 vCPUs (AMD EPYC).", "HSE06 bands of the undoped cell in VASP (72 atoms): 3,300 s on 32 vCPUs (AMD EPYC).", "HSE06 bands of the undoped cell with carriers in a uniform background in VASP (72 atoms): 4,248 s on 32 vCPUs (AMD EPYC)."]}